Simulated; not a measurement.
{"material": "amorphous Zn₄₀In₃₄Sn₂₆ oxide", "nominal_atomic_percent": {"In": 13.99, "O": 58.85, "Sn": 10.7, "Zn": 16.46}, "how_its_cells_were_made": "The learned potential PET-MAD-S 1.6 cooled 6 melts of about 100 atoms (starting temperature 3300 to 4000 K) at 73 to 88 K/ps, with its pressure corrected to DFT's, to 45% of their starting temperature, and then to 300 K in a few ps. VASP, in r²SCAN+rVV10 without spin, then relaxed each glass's atoms and volume at 0 K. Springs kept the hot anions from pairing. So fast a quench leaves more disorder than a real glass has, and the composition may really crystallise or unmix.", "cells": 6, "density": {"method": "The volume that VASP's r²SCAN+rVV10 gave after the learned potential's quench.", "known_error": "It was 4% from the measured density (root mean square) in 45 oxide glasses and dense films.", "g_per_cm3": 6.44}, "thermal_conductivity": {"method": "Calculated by the harmonic theory of Allen and Feldman, in r²SCAN+rVV10 without spin, by our plane-wave PAW DFT code. That relaxed each cell's atoms again at its volume, to 0.003 eV/Å, and found its force constants by perturbation theory, at 500 eV and Γ. They were interpolated to 4×4×4 wavevectors, with the long-ranged forces of the Born charges. A mode's diffusivity sums its couplings to the others by the heat flux, and we gave that sum's delta function a Gaussian's standard deviation of 0.97 to 1 meV, which is four spacings of the lower half of the modes. The modes have Bose–Einstein statistics, and the structure is frozen at every temperature. Anharmonicity, the long free paths of sound waves, any electrons' heat and a film's interfaces are left out.", "known_error": "It usually reads low, and it failed its check on films. For about 55 bulk oxide glasses at room temperature, it gave a median 0.8 of the measured value, and 0.65 to 1.1 for eight in ten. About a quarter of those were measured as diffusivities, which we multiplied by our own heat capacities. For 19 oxide and nitride films the median was 0.8 too, but that range was 0.5 to 1.6, and it predicted the changes between one laboratory's films no better than assuming none. In–Zn and In–Ga–Zn oxides read 0.45 to 0.75, and no oxide of Hf or Zr could be checked. Other temperatures are nearly unchecked, and the cold values can be much lower still, as Si₃N₄'s was at 100 K.", "numerical_tests": "In tests on three to fourteen oxide cells each, other k-points, a higher cutoff or HSE06 moved the value at 300 K by under 2%. Twice the atoms moved Al₂O₃'s by 2%, and SiO₂'s by −1 ± 8%. VASP's force constants, with our own sum, agreed within 3% in two cells.", "cautions": ["Some of these results are doubtful; see the notes after them."], "at_300_k_w_per_m_k": 0.786, "its_standard_error_over_the_cells": 0.01, "by_cell_at_300_k_w_per_m_k": {"1": 0.746, "2": 0.809, "3": 0.796, "4": 0.781, "5": 0.823, "6": 0.759}, "thermal_diffusivity_at_300_k_mm2_per_s": 0.304, "by_temperature_w_per_m_k": {"100 K": 0.445, "150 K": 0.582, "200 K": 0.677, "250 K": 0.741, "300 K": 0.786, "400 K": 0.839, "500 K": 0.868, "600 K": 0.884}, "notes_on_the_results": {"cautions": ["In cell 3, some interpolated modes away from Γ are imaginary, and are left out."]}}, "minimum_thermal_conductivity": {"method": "Cahill and Pohl's formula, for comparison, with the speeds of sound from Voigt's averages of VASP's r²SCAN+rVV10 elastic constants. For those a learned potential proposed how the ions follow a strain.", "known_error": "For about 75 oxides and nitrides, the value at 300 K was a median 1.0 times the measured one, and 0.7 to 1.6 for eight in ten. Such cells' Young's moduli average about a fifth under the measured ones, so the speeds are probably a tenth low.", "longitudinal_and_transverse_speeds_km_per_s": [5.18, 2.59], "at_300_k_w_per_m_k": 0.94, "at_high_temperature_w_per_m_k": 1.1}, "thermodynamics": {"method": "Our harmonic sums over the same r²SCAN+rVV10 modes of our DFT code, at constant volume.", "known_error": "They weren't checked against measurements. They leave out anharmonicity, expansion, the glass transition and the configurational entropy.", "heat_capacity_j_per_g_k": {"100 K": 0.182, "150 K": 0.263, "200 K": 0.325, "250 K": 0.37, "300 K": 0.402, "400 K": 0.441, "500 K": 0.463, "600 K": 0.476}, "vibrational_entropy_at_300_k_j_per_k_and_mole_of_atoms": 22.0, "zero_point_energy_mev_per_atom": 61.5}, "vibrations": {"method": "Our sums over the same harmonic r²SCAN+rVV10 modes and Allen–Feldman diffusivities of our DFT code, with the cells pooled. A participation ratio is 1 where all atoms share a mode's energy equally.", "known_error": "They weren't checked against measurements. In four cells of various glasses, VASP's wavenumbers agreed within about 5 cm⁻¹ (root mean square). So small a cell describes the lowest band poorly, and overstates a localised mode's participation ratio.", "columns": ["per cent of the modes", "their mean diffusivity in mm²/s", "per cent of the conductivity at 300 K", "their mean participation ratio at Γ", "per cent of the infrared intensity at Γ, by the Born charges of every cell"], "by_wavenumber_per_cm": {"0 to 50": [1.8, 0.813, 6.1, 0.14, 0.3], "50 to 100": [9.6, 0.44, 17.4, 0.28, 1.2], "100 to 150": [12.5, 0.399, 20.1, 0.32, 2.5], "150 to 200": [9.9, 0.367, 14.4, 0.36, 3.8], "200 to 250": [8.9, 0.277, 9.4, 0.38, 5.1], "250 to 300": [7.2, 0.189, 5.0, 0.34, 8.8], "300 to 350": [6.4, 0.179, 3.9, 0.27, 11.9], "350 to 400": [6.1, 0.225, 4.4, 0.25, 15.9], "400 to 450": [6.6, 0.247, 4.9, 0.26, 15.8], "450 to 500": [6.9, 0.259, 4.9, 0.28, 11.9], "500 to 550": [6.8, 0.241, 4.1, 0.26, 8.0], "550 to 600": [6.1, 0.206, 2.9, 0.23, 5.7], "600 to 650": [4.9, 0.16, 1.6, 0.17, 3.7], "650 to 700": [4.1, 0.105, 0.8, 0.1, 3.2], "700 to 750": [1.8, 0.042, 0.1, 0.05, 1.5], "750 to 800": [0.5, 0.016, 0.0, 0.02, 0.5], "800 to 850": [0.1, 0.018, 0.0, 0.03, 0.1]}}, "dielectric_response": {"method": "Perturbation theory in r²SCAN+rVV10 by our DFT code, on a shifted 2×2×2 mesh, with the ions' part from the harmonic modes at Γ. One soft mode can dominate that part in a cell, so these are medians over every cell.", "known_error": "These weren't themselves checked against measurements. In 356 oxide cells both constants were a median 2% above those of a method in VASP, whose static constant erred by about 25% against measured oxides. That one was 1.6 to 1.8 times too high for five of nine films with much La or Zr, and only 0.4 to 0.6 of the four highest measured constants, those of Nb₂O₅, SrTa₂O₆, LaLuO₃ and a bismuth borate.", "electronic_dielectric_constant": 4.4, "static_dielectric_constant": 15.8, "mean_born_charges_e": {"In": 3.29, "O": -2.1, "Sn": 3.95, "Zn": 2.17}}, "run_times": ["r²SCAN+rVV10 relaxation, perturbation theory with a field and Allen–Feldman sums in our DFT code, 6 runs (97 to 102 atoms): 643 to 744 s each on 16 vCPUs (AMD EPYC)."]}